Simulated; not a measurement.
{"formula": "Ca2Zn15In2", "space_group": "R-3m", "property": "Bader charges", "method": {"name": "r²SCAN, with Bader's analysis of the density", "program": "our DFT code", "known_error": "In our tests on over 100 crystals, our DFT code's and VASP's mean charges of an element differed by 0.01 e in the median, and by about 0.3 e at most, in perchlorates, where our DFT code's match a calculation with all the electrons."}, "notes": ["Sites are numbered by element in the order of the structure's list, and are given only where an element's atoms differ by 0.05 e or more.", "A Bader charge is not an oxidation state: in a salt it's usually smaller, and in an alloy it also counts how the atoms share the space.", "Our own script averages the atoms' charges, and gives any maximum of the density on a bond between two like atoms of a non-metal or metalloid to those atoms.", "Electrons between the atoms, as in an electride, count as an atom's unless the density has a maximum there."], "values": {"mean_charges_e": {"Ca": 1.35, "Zn": -0.17, "In": -0.11}, "charges_of_unlike_sites_e": {"Zn1": -0.12, "Zn2": -0.16, "Zn3": -0.19}, "mean_basin_volumes_Å3": {"Ca": 14.1, "Zn": 16.5, "In": 21.2}}, "structure": {"cell": {"a": 9.159, "c": 13.162}, "sites": [["Ca", "6c", 0, 0, 0.3437], ["Zn", "9d", 0.5, 0, 0.5], ["Zn", "18f", 0.3077, 0, 0], ["Zn", "18h", 0.1597, 0.8403, 0.4895], ["In", "6c", 0, 0, 0.106]], "relaxed_in": "r²SCAN", "starting_structure": "a calculated one from the Alexandria database"}, "ground_state": {"method": "r²SCAN", "program": "our DFT code", "energy_above_hull_meV_per_atom": 56, "magnetic_order": "none"}, "run_times": {"this_property": ["Our DFT code, r²SCAN single point with Bader charges (19 atoms, 7×7×7 k-mesh): 30 s on 16 vCPUs (Intel Xeon)."]}}